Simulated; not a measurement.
{"material": "A free film of tetragonal (P4₂/nmc) HfO2 with (100) faces, 8 layers of cations thick, at its crystal's own lattice, with 3 × (NH3 taken up) on each face of the cell", "series": ["A free film of tetragonal (P4₂/nmc) HfO2 with (100) faces, 8 layers of cations thick, at its crystal's own lattice, with both faces ended alike. What changes is the ending.", "A free film of HfO2 with faces that come from the fluorite cube's {110}, 8 layers of cations thick, at its crystal's own lattice, with 3 × (NH3 taken up) on each face of the cell. What changes is the phase and its face.", "A free film of tetragonal (P4₂/nmc) HfO2 with (100) faces, 8 layers of cations thick, at its crystal's own lattice, with n × (NH3 taken up) on each face of the cell. What changes is the number n.", "A free film of a compound in the phase tetragonal (P4₂/nmc) with (100) faces, 8 layers of cations thick, at its crystal's own lattice, with 3 × (NH3 taken up) on each face of the cell. What changes is the compound."], "method": "Plane-wave PAW DFT in VASP 6.6.1, with static nuclei and a 600 eV cutoff, on a neutral periodic film of Hf16O32H18N6 with 14 Å of vacuum and a dipole correction. It was cut from the crystal's r²SCAN+rVV10 structure (indexed on a cell of 3.565, 3.565 and 5.157 Å at 90.0°, 90.0° and 90.0°), with a face of 5.157 × 7.131 Å at 90.0°. Energies are on a 2×1 k-mesh that is shifted off Γ. Levels are on a 2×2 one with Γ, which can miss a band's edge, and so are HSE06's energies, as differences from r²SCAN+rVV10's. One-shot HSE06 is HSE06's energy and levels on r²SCAN+rVV10's orbitals, without self-consistency. There is no vibrational energy, substrate or electrode. The learned potential PET-MAD, with an electrostatic term of ours, relaxed 723 arrangements of a face on 1 cut of the crystal, with the inside held, and then 48 whole films. It also relaxed 4 starts made from the forms that like films take at another thickness or strain, in a smaller cell or in a like compound. With steps from PET-MAD, r²SCAN+rVV10 relaxed 4 structures, and this is the lowest that keeps the phase. The others ended +0.02, +0.04 and +0.05 eV from it. No larger cell was searched, and no other phase unless this film or a like one fell into it. Every atom was free, with no symmetry. The other functionals' values are single points on that structure and on its crystal's. By our own marks, a film keeps its phase if at most a twentieth of its middle layers' bonds break, as few are new, and as vectors they lie within 0.3 Å of the crystal's on average, and keep 40% of the differences between their lengths. A bond that moves by over 1.2 Å counts as broken.", "known_errors": ["r²SCAN+rVV10's adsorption energies of water, with no vibrations, against 10 heats measured on oxides' powders: 39% off on average (our mark is 25%), and 10 are too large in size; the changes between them are 59% off (mark 50%), and 26 of 33 go the right way. This missed our marks.", "r²SCAN+rVV10's adsorption energies of water and ammonia, with no vibrations, against 6 from thermal desorption off single faces of TiO2 and MgO: 24% off on average (our mark is 25%), and 5 are too large in size; the changes between them are 40% off (mark 50%), and 6 of 6 go the right way. This met our marks.", "r²SCAN+rVV10's surface energies with water, against 7 measured on powders: 62% off on average (our mark is 25%), and 0 are too large in size; the changes between them are 92% off (mark 50%), and 13 of 17 go the right way. This missed our marks.", "The crystals' ionisation energies in HSE06, one-shot or self-consistent, against 9 from photoemission on oxides and GaN: 7% off on average (our mark is 10%), and 3 are too large in size; the changes between them are 71% off (mark 50%), and 24 of 27 go the right way. This missed our marks.", "A search with twice the effort, from another seed, found a lower form, by over 0.02 J/m², in 3 of 34 films with an ending or moved ions that keep their phase. The largest gain was 0.09 J/m², or 8% of their mean surface energy.", "The records give the forms so found, but a film with no such start may have missed as much.", "With hydrogen on the faces, the levels depend on which of several nearly tied arrangements is lowest. In 33 of our first 94 watered films with several forms, those within 0.1 eV of each other differed by over 0.5 eV in the vacuum's step, and by up to 1.9 eV, or 30% of an ionisation energy.", "In PBEsol, Quantum ESPRESSO's energies for each area differ from VASP's by 1.1% on average, in 82 of our bare films.", "On average over the 348 of our bare HfO2 films that had both, one-shot HSE06 differs from self-consistent HSE06 by 0.3% in the energy for each area, +0.05 eV (+0.6%) in the ionisation energy and +0.13 eV (+2.5%) in the gap.", "Another code, our DFT code, with its own PAW files, puts the polar, antipolar and tetragonal crystals' r²SCAN+rVV10 energies over the monoclinic's within 2.1 meV per cation of VASP's, and within 3.5%."], "doubts": ["Some of these results are doubtful; see the notes after them."], "thickness_at_the_crystal's_density_nm": 1.43, "r²SCAN+rVV10_phase": "Of the 96 bonds that its middle has as cut, it has broken 2, and it has made 0 new. As vectors they lie 0.17 Å from the crystal's, and have 91% of the differences between their lengths. The coordination there is 6.7. So it keeps its phase.", "energies": {"about": "The film's energy over that of its crystal and the gases, for the area of its two faces, so it's their mean. The cell takes up 6 NH3, as free molecules at 0 K.", "surface_energy_J_per_m2": {"r²SCAN+rVV10": 0.353, "r²SCAN": 0.298, "PBEsol": 0.21, "LDA": 0.011, "one-shot HSE06": 0.34, "spread_as_percent_of_the_main_value": 97}, "the_compound's_usual_phase": "monoclinic (P2₁/c)", "the_film's_energy_over_that_phase's_crystal_and_the_gases_meV_per_cation": {"r²SCAN+rVV10": 229.0, "r²SCAN": 233.1, "PBEsol": 195.2, "LDA": 117.8, "one-shot HSE06": 253.1}, "its_own_crystal's_part_of_that_meV_per_cation": {"r²SCAN+rVV10": 127.8, "r²SCAN": 147.5, "PBEsol": 134.8, "LDA": 114.6, "one-shot HSE06": 155.5}, "coverage": "8.16 × (NH3 taken up) per nm²", "energy_of_the_change_from_the_bare_film_eV": {"for": "each (NH3 taken up)", "r²SCAN+rVV10": -0.986, "r²SCAN": -0.801, "PBEsol": -0.78, "LDA": -1.133, "one-shot HSE06": -0.639, "methods_agree_on_the_sign": "yes"}}, "r²SCAN+rVV10_stress": {"about": "The film's stress beyond its crystal's, as the mean of its two faces. It's positive where a face would shrink, and x is along the cell's first axis.", "surface_stress_N_per_m": {"xx": -0.86, "yy": 3.15, "xy": -0.34}}, "levels_eV": {"the_top's_vacuum_over_the_bottom's": {"r²SCAN+rVV10": -0.06, "r²SCAN": -0.06, "PBEsol": -0.05, "LDA": -0.05}, "about_the_edges": "Against the vacuum beside each face. The film's own edges are its last filled and first empty levels, wherever in the film they lie. The crystal's edges are those of the bulk, placed by the mean potential at the middle layers' cations, so they leave out surface states and confinement.", "the_film's_own_edges": {"r²SCAN+rVV10": {"top": {"ionisation_energy": 4.81, "electron_affinity": 0.87}, "bottom": {"ionisation_energy": 4.87, "electron_affinity": 0.92}, "gap": 3.95}, "one-shot HSE06": {"top": {"ionisation_energy": 5.49, "electron_affinity": 0.75}, "bottom": {"ionisation_energy": 5.55, "electron_affinity": 0.81}, "gap": 4.74}}, "the_crystal's_edges": {"r²SCAN+rVV10": {"top": {"ionisation_energy": 5.4, "electron_affinity": 0.23}, "bottom": {"ionisation_energy": 5.46, "electron_affinity": 0.29}, "gap": 5.17}, "one-shot HSE06": {"top": {"ionisation_energy": 6.11, "electron_affinity": -0.23}, "bottom": {"ionisation_energy": 6.17, "electron_affinity": -0.17}, "gap": 6.34}}}, "r²SCAN+rVV10_structure": {"about": "Coordinations are Hoppe's effective ones, with their weighted bond lengths. An anion's charge is Bader's, with its hydrogens'. A face's anions are those down to 1.2 Å under its outer layer of cations.", "space_group_within_0.05_A": "P1", "its_cut_leaves_two_like_faces": true, "the_crystal": {"coordination": 6.8, "bond_A": 2.143, "bader_charge_e": 2.67, "anions": ["8 O on 4 cations at 2.21 Å, -1.34 e"]}, "layers_of_cations_from_the_top": {"coordination": [6.3, 7.1, 6.6, 6.8, 6.8, 6.8, 7.0, 6.3], "bond_A": [2.12, 2.153, 2.138, 2.145, 2.144, 2.146, 2.153, 2.13], "bader_charge_e": [2.62, 2.67, 2.67, 2.68, 2.68, 2.67, 2.67, 2.63]}, "spacings_between_them_A": [1.503, 1.982, 1.677, 1.874, 1.684, 1.965, 1.525], "their_changes_from_the_crystal's_percent": [-15.7, 11.2, -5.9, 5.1, -5.5, 10.2, -14.4], "each_face's_anions_and_any_foreign_ones_inside": {"top": ["1 NH2 on 1 cation at 2.14 Å, -0.66 e", "1 NH3 on 0 cations, -0.01 e", "1 NH3 on 1 cation at 2.31 Å, +0.05 e", "3 O on 3 cations at 2.10 Å, -1.31 e", "1 OH on 2 cations at 2.23 Å, -0.71 e"], "bottom": ["1 NH2 on 1 cation at 2.14 Å, -0.65 e", "1 NH3 on 0 cations, -0.01 e", "1 NH3 on 1 cation at 2.31 Å, +0.05 e", "3 O on 3 cations at 2.11 Å, -1.32 e", "1 OH on 2 cations at 2.33 Å, -0.72 e"]}, "cell_A": [[5.157, 0.0, 0.0], [0.0, 7.131, 0.0], [0.0, 0.0, 33.5]], "fractional_positions": {"H": "0.6224 0.4868 0.7908; 0.9249 0.3006 0.7650; 0.1919 0.1776 0.7640; 0.3624 0.4570 0.7638; 0.8983 0.7255 0.7622; 0.2192 0.7409 0.7617; 0.0316 0.9303 0.7521; 0.6220 0.5249 0.7420; 0.6215 0.9630 0.7131; 0.8791 0.2757 0.2877; 0.0115 0.7251 0.2580; 0.4152 0.3156 0.2484; 0.5864 0.5112 0.2382; 0.7450 0.7906 0.2380; 0.2639 0.5145 0.2378; 0.6118 0.0713 0.2364; 0.3393 0.9549 0.2329; 0.9963 0.7584 0.2092", "N": "0.5192 0.5424 0.7679; 0.0517 0.7876 0.7485; 0.0422 0.2240 0.7470; 0.4589 0.0219 0.2522; 0.4223 0.4593 0.2516; 0.9002 0.7043 0.2330", "O": "0.7256 0.9459 0.6896; 0.2929 0.5090 0.6888; 0.8083 0.5045 0.6881; 0.2348 0.0062 0.6815; 0.8159 0.2309 0.6370; 0.3224 0.2684 0.6321; 0.3286 0.7384 0.6318; 0.8225 0.7536 0.6312; 0.2172 0.0007 0.5835; 0.6985 0.4834 0.5823; 0.7159 0.0062 0.5790; 0.1899 0.5023 0.5738; 0.2966 0.2424 0.5280; 0.7964 0.7428 0.5270; 0.7949 0.2538 0.5259; 0.2978 0.7577 0.5255; 0.1987 0.4929 0.4745; 0.6987 0.9902 0.4738; 0.6993 0.5072 0.4733; 0.1972 0.0078 0.4717; 0.3018 0.7478 0.4261; 0.7779 0.2429 0.4219; 0.7910 0.7572 0.4173; 0.2765 0.2523 0.4162; 0.1759 0.9824 0.3681; 0.6780 0.4828 0.3678; 0.1708 0.5171 0.3675; 0.6800 0.0211 0.3641; 0.2513 0.2485 0.3196; 0.6857 0.7438 0.3144; 0.2046 0.7495 0.3094; 0.7487 0.2710 0.3082", "Hf": "0.0700 0.2731 0.6840; 0.0582 0.7453 0.6801; 0.5621 0.5021 0.6406; 0.5159 0.0032 0.6337; 0.0047 0.2514 0.5791; 0.0141 0.7537 0.5770; 0.4976 0.4991 0.5289; 0.5062 0.0005 0.5270; 0.9911 0.2506 0.4731; 0.9954 0.7506 0.4710; 0.4857 0.4988 0.4226; 0.4860 0.0003 0.4209; 0.9751 0.2481 0.3665; 0.9390 0.7515 0.3597; 0.4354 0.5083 0.3196; 0.4348 0.9865 0.3155"}}, "notes_on_the_results": {"doubts": ["Some of its molecules are on no cation, and can turn at little cost, so its levels and the vacuum's step are those of just one of many nearly tied arrangements.", "The bare film leaves this phase, so the energy of the change from it includes that, and is only rough. "]}, "run_times": ["a crystal's r²SCAN+rVV10 relaxation in VASP, with steps from PET-MAD, 6 runs (12 atoms): 264 to 519 s each on 8 vCPUs (AMD EPYC).", "a search of the faces with the learned potential PET-MAD, 5 runs (48 to 72 atoms): 226 to 852 s each on 16 vCPUs (AMD EPYC, Intel Xeon).", "a film's r²SCAN+rVV10 relaxation in VASP, with steps from PET-MAD, 11 runs (48 to 72 atoms): 606 to 2,227 s each on 16 vCPUs (AMD EPYC, Intel Xeon).", "relaxations with the learned potential PET-MAD, 5 runs (48 to 72 atoms): 48 to 108 s each on 8 vCPUs (AMD EPYC, Intel Xeon).", "a film's single points in VASP, in r²SCAN+rVV10, r²SCAN, PBEsol and the LDA, with Bader's charges by critic2, 2 runs (48 to 72 atoms): 603 to 1,022 s each on 16 vCPUs (AMD EPYC).", "a film's one-shot HSE06 single point in VASP, after one in r²SCAN+rVV10, 2 runs (48 to 72 atoms): 631 to 1,298 s each on 16 vCPUs (AMD EPYC).", "a crystal's single points in VASP, in r²SCAN+rVV10, r²SCAN, PBEsol and the LDA, with Bader's charges by critic2, 2 runs (12 atoms): 150 to 288 s each on 8 vCPUs (AMD EPYC).", "a crystal's one-shot HSE06 single point in VASP, after one in r²SCAN+rVV10, 3 runs (12 atoms): 135 to 212 s each on 8 vCPUs (AMD EPYC).", "a crystal's r²SCAN+rVV10 relaxation in VASP, with steps from PET-MAD, 3 runs (12 to 24 atoms): 415 to 482 s each on 16 vCPUs (AMD EPYC).", "a crystal's single points in VASP, in r²SCAN+rVV10, r²SCAN, PBEsol and the LDA, with Bader's charges by critic2 (12 atoms): 176 s on 16 vCPUs (AMD EPYC).", "a film's HSE06 single point in VASP, after one in r²SCAN+rVV10 (48 atoms): 2,950 s on 32 vCPUs (AMD EPYC).", "a crystal's HSE06 single point in VASP, after one in r²SCAN+rVV10 (12 atoms): 969 s on 32 vCPUs (AMD EPYC).", "a molecule's r²SCAN+rVV10 relaxation in VASP, and its single points in the other functionals (4 atoms): 344 s on 16 vCPUs (Intel Xeon)."]}